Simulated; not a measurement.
{"formula": "AcPtH2", "space_group": "R-3m", "property": "Bader charges", "method": {"name": "r²SCAN, with Bader's analysis of the density", "program": "our DFT code", "known_error": "In our tests on over 100 crystals, our DFT code's and VASP's mean charges of an element differed by 0.01 e in the median, and by about 0.3 e at most, in perchlorates, where our DFT code's match a calculation with all the electrons."}, "notes": ["A Bader charge is not an oxidation state: in a salt it's usually smaller, and in an alloy it also counts how the atoms share the space.", "Our own script averages the atoms' charges, and gives any maximum of the density on a bond between two like atoms of a non-metal or metalloid to those atoms.", "Electrons between the atoms, as in an electride, count as an atom's unless the density has a maximum there.", "The values leave out spin–orbit coupling."], "structure": {"cell": {"a": 4.565, "c": 11.451}, "sites": [["Ac", "3a", 0, 0, 0], ["Pt", "3b", 0, 0, 0.5], ["H", "6c", 0, 0, 0.3559]], "relaxed_in": "r²SCAN", "starting_structure": "a calculated one from the Alexandria database"}, "values": {"mean_charges_e": {"Ac": 1.89, "Pt": -1.12, "H": -0.39}, "mean_basin_volumes_Å3": {"Ac": 25.0, "Pt": 31.0, "H": 6.5}}, "ground_state": {"method": "r²SCAN", "program": "our DFT code", "energy_above_hull_meV_per_atom": 0, "magnetic_order": "none"}, "run_times": {"this_property": ["Our DFT code, r²SCAN single point with Bader charges (4 atoms, 15×15×15 k-mesh): 35 s on 4 vCPUs (Intel Xeon)."]}}